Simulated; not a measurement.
{"material": "RhTe₂ on Si(001)", "family": "metallic compounds on silicon and germanium", "design": {"semiconductor": "Si", "face": "(001)", "contact": "RhTe2"}, "name": "RhTe₂ on Si(001)", "semiconductor": "Si", "semiconductor_face": "(001)", "contact": "RhTe2", "contact_structure": "relaxed from COD 1538719", "contact_space_group": "P-3m1", "spin": "none, so any magnetic order is left out", "terminating_element": null, "segregated_element": null, "method": "Periodic cells of alternating semiconductor and contact, each with two interfaces and its own orientation of the contact, which takes the strain. The learned potential PET-MAD chose each cell's endings and arrangement. Our DFT code then relaxed all but the semiconductor's middle in r²SCAN (PAW, 480 eV). A barrier joins r²SCAN's Fermi level to the bulk's HSE06 band edges through the electrostatic potential in that middle, with spin–orbit coupling in the valence edge. It and the interface energy are means of the cell's two interfaces. The interface energy is against the bulk semiconductor and the strained contact, whose strain energy is the learned potential's, at the chemical potentials given, which are in the middle of any range that is left free, and against the pure element for any added atoms. That with no reservoir has each cell at the potentials that favour it least, of those that the two crystals allow. A relaxation has settled once its forces are under 0.12 eV/Å and the next step promises under 0.03 eV, or once they are under 0.35 eV/Å and two steps have gained under 0.03 eV.", "check_against_measurements": {"summary": "This method failed its comparison with measurements on such contacts. Against published barriers of 12 compound contacts on Si and Ge, half of them sputtered nitrides and most with one reading, it was 0.30 eV off (root mean square). The difference between two contacts was 0.36 eV off, which is worse than the 0.26 eV of predicting none, and had the right sign in only 7 of 18 pairs that differ by 0.2 eV or more. Three of the nitrides, including the worst miss, had an amorphous layer at the interface, which the calculation lacks, but it fails without them too. SiGe and interface energies are unchecked. So these values are this method's, and aren't known to be a real contact's.", "properties": {}}, "notes": ["every interface is clean and at 0 K; the search lets the outer 3 to 4 Å of each crystal mix, which for a reactive metal can take up most or all of the contact, as that may be only 11 Å thick", "the search is short and can miss the lowest arrangement, and the barriers have no image lowering or band bending", "the k-mesh is shifted to leave out the zone's centre, so states at a band's very edge aren't sampled; a negative barrier means that the Fermi level lies in the band, and its size is rough", "VASP supplied the band edges' small steps from the k-mesh to the true extrema, and the spin–orbit shift"], "caution": "Some of these results are doubtful; see the notes after them.", "electron_barrier_eV": 0.72, "hole_barrier_eV": 0.4, "hse06_band_gap_eV": 1.12, "interface_energy_J_per_m2": 0.62, "interface_energy_with_no_reservoir_J_per_m2": 0.75, "values_are": "means over the cells", "cells_without_a_result": 0, "barrier_standard_error_eV": 0.09, "barrier_standard_error_is": "from these cells' scatter", "chemical_potentials_against_the_elements_eV": {"Si": 0.0, "Rh": -0.65, "Te": -0.33}, "cells": [{"contact_face": "(01-11)", "contact_strains_percent": [3.4, -2.0], "area_angstrom2": 103.6, "formula": "Rh21Si112Te40", "electron_barrier_eV": 0.85, "hole_barrier_eV": 0.27, "interface_energy_J_per_m2": 0.61, "k_mesh": [4, 2, 1], "largest_force_eV_per_angstrom": 0.084, "relaxation_settled": true, "thickest_mixed_layer_angstrom": 0.6, "contact_atoms": 61, "contact_atoms_over_3.6_angstrom_from_the_semiconductors": 38, "structure_from_the_learned_potential": {"lattice_angstrom": [[3.846, 7.693, 0.0], [-11.539, 3.846, 0.0], [6.89, -0.099, 36.647]], "species": ["Te", "Te", "Te", "Rh", "Rh", "Rh", "Rh", "Te", "Te", "Te", "Rh", "Te", "Rh", "Te", "Te", "Te", "Rh", "Te", "Te", "Rh", "Si", "Si", "Si", "Si", "Si", "Si", "Si", "Si", "Rh", "Si", "Si", "Si", "Si", "Si", "Si", "Si", "Si", "Si", "Si", "Si", "Si", "Si", "Si", "Si", "Si", "Si", "Si", "Si", "Si", "Si", "Si", "Si", "Si", "Si", "Si", "Si", "Si", "Si", "Si", "Si", "Si", "Si", "Si", "Si", "Si", "Si", "Si", "Si", "Si", "Si", "Si", "Si", "Si", "Si", "Si", "Si", "Si", "Si", "Si", "Si", "Si", "Si", "Si", "Si", "Si", "Si", "Si", "Si", "Si", "Si", "Si", "Si", "Si", "Si", "Si", "Si", "Si", "Si", "Si", "Si", "Si", "Si", "Si", "Si", "Si", "Si", "Si", "Si", "Si", "Si", "Si", "Si", "Si", "Si", "Si", "Si", "Si", "Si", "Si", "Si", "Si", "Si", "Si", "Si", "Si", "Si", "Si", "Si", "Si", "Si", "Si", "Si", "Si", "Rh", "Te", "Rh", "Te", "Te", "Te", "Te", "Te", "Rh", "Te", "Rh", "Te", "Te", "Rh", "Rh", "Rh", "Rh", "Te", "Te", "Te", "Te", "Te", "Te", "Te", "Te", "Te", "Te", "Te", "Rh", "Rh", "Rh", "Rh", "Te", "Te", "Te", "Te", "Te", "Te", "Te", "Te"], "cartesian_positions_angstrom": [[-4.247, 11.52, -14.956], [-8.084, 10.593, -15.253], [-0.429, 5.853, -15.248], [-1.884, 10.34, -15.389], [-9.637, 8.446, -15.438], [-5.729, 9.37, -15.388], [-1.941, 3.659, -15.46], [-4.289, 4.882, -15.235], [-10.52, 5.076, -12.321], [1.21, 8.005, -12.486], [-4.23, 11.475, -12.153], [-1.874, 10.385, -12.716], [-8.036, 10.506, -12.519], [-5.711, 9.336, -12.735], [-9.676, 8.476, -12.769], [-2.861, 7.153, -12.171], [-0.42, 5.977, -12.478], [-6.76, 6.131, -12.332], [-1.808, 3.788, -12.754], [-4.336, 4.958, -12.549], [-0.06, 6.437, -10.177], [-7.774, 10.352, -10.158], [-7.72, 2.683, -10.029], [0.071, 1.19, -9.923], [-3.606, 3.451, -10.895], [-3.792, 5.689, -10.169], [-7.659, 5.132, -10.055], [-9.561, 5.728, -8.766], [-0.029, 8.987, -10.351], [-5.837, 9.732, -8.901], [1.862, 5.876, -8.905], [-1.874, 5.793, -8.812], [-1.84, 9.615, -8.946], [-5.728, 5.722, -8.817], [-2.06, 1.805, -8.988], [-5.808, 7.741, -7.57], [1.929, 3.907, -7.562], [-2.018, 7.736, -7.492], [-9.58, 3.837, -7.37], [-1.888, 3.781, -7.574], [1.881, 7.699, -7.433], [-5.667, 3.794, -7.458], [-0.019, 0.005, -6.09], [0.012, 3.832, -6.165], [-7.616, 3.836, -6.098], [-7.706, 7.708, -6.157], [-0.068, 7.703, -6.12], [-3.763, 3.833, -6.116], [-3.912, 7.702, -6.13], [0.0, 1.923, -4.76], [0.0, 5.77, -4.76], [-7.693, 5.77, -4.76], [-7.693, 9.616, -4.76], [-3.846, 1.923, -4.76], [-3.846, 5.77, -4.76], [-3.846, 9.616, -4.76], [-5.77, 9.616, -3.4], [-9.616, 5.77, -3.4], [-5.77, 1.923, -3.4], [-5.77, 5.77, -3.4], [1.923, 5.77, -3.4], [-1.923, 1.923, -3.4], [-1.923, 5.77, -3.4], [-9.616, 3.846, -2.04], [-9.616, 7.693, -2.04], [-5.77, 3.846, -2.04], [-5.77, 7.693, -2.04], [1.923, 7.693, -2.04], [-1.923, 3.846, -2.04], [-1.923, 7.693, -2.04], [-3.846, 7.693, -0.68], [-7.693, 3.846, -0.68], [0.0, 7.693, -0.68], [-3.846, 3.846, -0.68], [-7.693, 7.693, -0.68], [0.0, 0.0, -0.68], [0.0, 3.846, -0.68], [-3.846, 9.616, 0.68], [-7.693, 5.77, 0.68], [-3.846, 1.923, 0.68], [-3.846, 5.77, 0.68], [-7.693, 9.616, 0.68], [0.0, 1.923, 0.68], [0.0, 5.77, 0.68], [-1.923, 5.77, 2.04], [-5.77, 1.923, 2.04], [1.923, 5.77, 2.04], [-1.923, 1.923, 2.04], [-5.77, 5.77, 2.04], [-5.77, 9.616, 2.04], [-9.616, 5.77, 2.04], [-1.923, 7.693, 3.4], [-5.77, 3.846, 3.4], [1.923, 7.693, 3.4], [-1.923, 3.846, 3.4], [-5.77, 7.693, 3.4], [-9.616, 3.846, 3.4], [-9.616, 7.693, 3.4], [0.0, 3.846, 4.76], [0.0, 7.693, 4.76], [-7.693, 7.693, 4.76], [0.0, 0.0, 4.76], [-3.846, 3.846, 4.76], [-3.846, 7.693, 4.76], [-7.693, 3.846, 4.76], [-0.022, 5.772, 6.145], [-3.857, 1.927, 6.07], [-7.752, 9.632, 6.108], [0.083, 1.911, 6.136], [-3.84, 5.749, 6.155], [-3.931, 9.636, 6.11], [-7.622, 5.751, 6.144], [-5.815, 1.94, 7.382], [-9.495, 5.741, 7.552], [-5.88, 9.66, 7.5], [-1.913, 1.938, 7.385], [-5.727, 5.71, 7.586], [-1.93, 5.708, 7.542], [1.898, 5.795, 7.515], [-9.591, 3.822, 9.02], [-1.973, 7.723, 8.741], [-5.694, 3.72, 8.939], [1.995, 3.872, 8.862], [-5.798, 7.725, 8.838], [-1.856, 3.747, 8.881], [1.915, 7.771, 8.828], [-7.612, 3.019, 10.134], [-3.846, 8.274, 10.057], [-0.082, 8.394, 9.914], [-0.06, 0.876, 10.016], [-7.66, 7.824, 10.273], [-3.726, 3.069, 10.156], [0.113, 3.288, 10.141], [-3.334, 9.552, 12.196], [-5.733, 10.589, 12.739], [-7.145, 8.421, 12.472], [-1.736, 4.824, 12.774], [-0.882, 8.19, 12.326], [2.031, 5.703, 12.768], [-5.614, 3.939, 12.747], [-4.718, 7.235, 12.294], [0.536, 3.534, 12.458], [-8.574, 6.169, 12.07], [-3.304, 2.742, 12.491], [-0.892, 1.31, 12.439], [-3.253, 9.443, 14.967], [-9.442, 2.907, 15.382], [-1.736, 4.834, 15.432], [2.082, 5.758, 15.433], [-5.592, 3.889, 15.384], [-7.105, 8.404, 15.18], [0.6, 3.578, 15.199], [-0.258, 0.253, 15.718], [-7.955, 5.119, 15.64], [-0.243, 7.024, 15.693], [-4.092, 6.077, 15.656], [-3.24, 2.656, 15.213], [-5.65, 3.909, 18.051], [-1.807, 4.868, 18.1], [-9.482, 2.944, 18.062], [2.043, 5.831, 18.101], [-7.996, 5.133, 18.284], [-4.161, 6.107, 18.302], [-0.298, 0.316, 18.36], [-0.309, 7.056, 18.329], [-2.644, 1.547, 18.591], [1.187, 2.508, 18.596], [-2.658, 8.293, 18.544], [-6.512, 7.324, 18.562], [-8.042, 5.188, 20.947], [-4.24, 6.156, 20.941], [-0.333, 0.351, 21.006], [-0.383, 7.121, 20.978]]}, "structure_relaxed_in_r2scan": {"lattice_angstrom": [[3.846, 7.693, 0.0], [-11.539, 3.846, 0.0], [6.829, -0.119, 36.562]], "species": ["Te", "Te", "Te", "Rh", "Rh", "Rh", "Rh", "Te", "Te", "Te", "Rh", "Te", "Rh", "Te", "Te", "Te", "Rh", "Te", "Te", "Rh", "Si", "Si", "Si", "Si", "Si", "Si", "Si", "Si", "Rh", "Si", "Si", "Si", "Si", "Si", "Si", "Si", "Si", "Si", "Si", "Si", "Si", "Si", "Si", "Si", "Si", "Si", "Si", "Si", "Si", "Si", "Si", "Si", "Si", "Si", "Si", "Si", "Si", "Si", "Si", "Si", "Si", "Si", "Si", "Si", "Si", "Si", "Si", "Si", "Si", "Si", "Si", "Si", "Si", "Si", "Si", "Si", "Si", "Si", "Si", "Si", "Si", "Si", "Si", "Si", "Si", "Si", "Si", "Si", "Si", "Si", "Si", "Si", "Si", "Si", "Si", "Si", "Si", "Si", "Si", "Si", "Si", "Si", "Si", "Si", "Si", "Si", "Si", "Si", "Si", "Si", "Si", "Si", "Si", "Si", "Si", "Si", "Si", "Si", "Si", "Si", "Si", "Si", "Si", "Si", "Si", "Si", "Si", "Si", "Si", "Si", "Si", "Si", "Si", "Rh", "Te", "Rh", "Te", "Te", "Te", "Te", "Te", "Rh", "Te", "Rh", "Te", "Te", "Rh", "Rh", "Rh", "Rh", "Te", "Te", "Te", "Te", "Te", "Te", "Te", "Te", "Te", "Te", "Te", "Rh", "Rh", "Rh", "Rh", "Te", "Te", "Te", "Te", "Te", "Te", "Te", "Te"], "cartesian_positions_angstrom": [[-4.215, 11.518, -14.974], [-8.062, 10.594, -15.269], [-0.422, 5.853, -15.252], [-1.847, 10.342, -15.333], [-9.603, 8.454, -15.402], [-5.693, 9.375, -15.294], [-1.899, 3.659, -15.439], [-4.268, 4.87, -15.211], [-10.529, 5.086, -12.321], [1.178, 8.007, -12.474], [-4.209, 11.517, -12.137], [-1.871, 10.377, -12.684], [-8.051, 10.527, -12.526], [-5.724, 9.348, -12.632], [-9.664, 8.485, -12.733], [-2.829, 7.152, -12.237], [-0.409, 5.964, -12.492], [-6.723, 6.121, -12.352], [-1.782, 3.762, -12.742], [-4.291, 4.972, -12.498], [-0.084, 6.433, -10.173], [-7.79, 10.379, -10.137], [-7.722, 2.69, -10.026], [0.063, 1.212, -9.907], [-3.617, 3.437, -10.88], [-3.833, 5.719, -10.169], [-7.673, 5.176, -10.05], [-9.575, 5.754, -8.766], [-0.009, 8.988, -10.28], [-5.846, 9.719, -8.909], [1.845, 5.858, -8.917], [-1.894, 5.769, -8.83], [-1.838, 9.604, -8.915], [-5.748, 5.734, -8.806], [-2.049, 1.807, -8.93], [-5.822, 7.746, -7.557], [1.924, 3.914, -7.551], [-2.027, 7.72, -7.486], [-9.572, 3.846, -7.388], [-1.892, 3.782, -7.561], [1.89, 7.683, -7.431], [-5.68, 3.796, -7.456], [-0.01, 0.002, -6.093], [0.01, 3.836, -6.158], [-7.626, 3.837, -6.098], [-7.714, 7.711, -6.151], [-0.062, 7.698, -6.123], [-3.774, 3.834, -6.117], [-3.919, 7.697, -6.125], [0.0, 1.923, -4.76], [0.0, 5.77, -4.76], [-7.693, 5.77, -4.76], [-7.693, 9.616, -4.76], [-3.846, 1.923, -4.76], [-3.846, 5.77, -4.76], [-3.846, 9.616, -4.76], [-5.77, 9.616, -3.4], [-9.616, 5.77, -3.4], [-5.77, 1.923, -3.4], [-5.77, 5.77, -3.4], [1.923, 5.77, -3.4], [-1.923, 1.923, -3.4], [-1.923, 5.77, -3.4], [-9.616, 3.846, -2.04], [-9.616, 7.693, -2.04], [-5.77, 3.846, -2.04], [-5.77, 7.693, -2.04], [1.923, 7.693, -2.04], [-1.923, 3.846, -2.04], [-1.923, 7.693, -2.04], [-3.846, 7.693, -0.68], [-7.693, 3.846, -0.68], [0.0, 7.693, -0.68], [-3.846, 3.846, -0.68], [-7.693, 7.693, -0.68], [0.0, 0.0, -0.68], [0.0, 3.846, -0.68], [-3.846, 9.616, 0.68], [-7.693, 5.77, 0.68], [-3.846, 1.923, 0.68], [-3.846, 5.77, 0.68], [-7.693, 9.616, 0.68], [0.0, 1.923, 0.68], [0.0, 5.77, 0.68], [-1.923, 5.77, 2.04], [-5.77, 1.923, 2.04], [1.923, 5.77, 2.04], [-1.923, 1.923, 2.04], [-5.77, 5.77, 2.04], [-5.77, 9.616, 2.04], [-9.616, 5.77, 2.04], [-1.923, 7.693, 3.4], [-5.77, 3.846, 3.4], [1.923, 7.693, 3.4], [-1.923, 3.846, 3.4], [-5.77, 7.693, 3.4], [-9.616, 3.846, 3.4], [-9.616, 7.693, 3.4], [0.0, 3.846, 4.76], [0.0, 7.693, 4.76], [-7.693, 7.693, 4.76], [0.0, 0.0, 4.76], [-3.846, 3.846, 4.76], [-3.846, 7.693, 4.76], [-7.693, 3.846, 4.76], [-0.018, 5.772, 6.141], [-3.855, 1.93, 6.079], [-7.743, 9.633, 6.108], [0.081, 1.913, 6.14], [-3.839, 5.75, 6.149], [-3.92, 9.634, 6.113], [-7.62, 5.754, 6.142], [-5.815, 1.937, 7.396], [-9.49, 5.744, 7.546], [-5.866, 9.661, 7.491], [-1.91, 1.942, 7.393], [-5.718, 5.712, 7.58], [-1.929, 5.706, 7.529], [1.9, 5.795, 7.504], [-9.584, 3.823, 9.013], [-1.958, 7.706, 8.742], [-5.681, 3.733, 8.949], [2.009, 3.883, 8.85], [-5.78, 7.728, 8.832], [-1.839, 3.764, 8.884], [1.926, 7.762, 8.823], [-7.597, 3.046, 10.157], [-3.824, 8.241, 10.063], [-0.068, 8.386, 9.898], [-0.052, 0.872, 9.991], [-7.648, 7.827, 10.253], [-3.709, 3.051, 10.131], [0.135, 3.268, 10.107], [-3.339, 9.512, 12.182], [-5.737, 10.596, 12.716], [-7.14, 8.418, 12.456], [-1.722, 4.795, 12.788], [-0.872, 8.181, 12.327], [2.045, 5.699, 12.763], [-5.586, 3.922, 12.669], [-4.729, 7.241, 12.313], [0.556, 3.542, 12.441], [-8.572, 6.168, 12.072], [-3.286, 2.712, 12.482], [-0.869, 1.311, 12.433], [-3.271, 9.458, 14.965], [-9.452, 2.928, 15.357], [-1.752, 4.867, 15.451], [2.071, 5.795, 15.424], [-5.618, 3.904, 15.313], [-7.095, 8.42, 15.178], [0.609, 3.61, 15.184], [-0.271, 0.264, 15.685], [-7.98, 5.124, 15.611], [-0.256, 7.031, 15.666], [-4.116, 6.06, 15.655], [-3.24, 2.691, 15.222], [-5.649, 3.936, 17.997], [-1.802, 4.866, 18.122], [-9.493, 2.95, 18.044], [2.039, 5.826, 18.088], [-8.002, 5.114, 18.251], [-4.16, 6.096, 18.296], [-0.321, 0.296, 18.335], [-0.324, 7.04, 18.301], [-2.665, 1.503, 18.584], [1.165, 2.474, 18.572], [-2.681, 8.267, 18.492], [-6.537, 7.302, 18.51], [-8.05, 5.174, 20.908], [-4.256, 6.158, 20.926], [-0.354, 0.344, 20.975], [-0.407, 7.127, 20.947]]}}, {"contact_face": "(01-11)", "contact_strains_percent": [3.0, -6.3], "area_angstrom2": 74.0, "formula": "Rh16Si89Te30", "electron_barrier_eV": 0.81, "hole_barrier_eV": 0.31, "interface_energy_J_per_m2": 0.55, "rough_electron_barriers_at_the_semiconductors_upper_and_lower_faces_from_the_field_in_its_middle_eV": [0.7, 0.92], "k_mesh": [4, 4, 1], "largest_force_eV_per_angstrom": 0.065, "relaxation_settled": true, "thickest_mixed_layer_angstrom": 0.0, "contact_atoms": 46, "contact_atoms_over_3.6_angstrom_from_the_semiconductors": 28, "structure_from_the_learned_potential": {"lattice_angstrom": [[3.846, 7.693, 0.0], [-7.693, 3.846, 0.0], [-3.352, -1.9, 39.453]], "species": ["Te", "Rh", "Rh", "Rh", "Te", "Te", "Te", "Te", "Te", "Te", "Te", "Te", "Rh", "Rh", "Rh", "Rh", "Si", "Si", "Si", "Si", "Si", "Si", "Si", "Si", "Si", "Si", "Si", "Si", "Si", "Si", "Si", "Si", "Si", "Si", "Si", "Si", "Si", "Si", "Si", "Si", "Si", "Si", "Si", "Si", "Si", "Si", "Si", "Si", "Si", "Si", "Si", "Si", "Si", "Si", "Si", "Si", "Si", "Si", "Si", "Si", "Si", "Si", "Si", "Si", "Si", "Si", "Si", "Si", "Si", "Si", "Si", "Si", "Si", "Si", "Si", "Si", "Si", "Si", "Si", "Si", "Si", "Si", "Si", "Si", "Si", "Si", "Si", "Si", "Si", "Si", "Si", "Si", "Si", "Si", "Si", "Si", "Si", "Si", "Si", "Si", "Si", "Si", "Si", "Si", "Si", "Rh", "Te", "Te", "Rh", "Rh", "Te", "Te", "Te", "Te", "Te", "Te", "Te", "Rh", "Rh", "Rh", "Te", "Te", "Te", "Te", "Te", "Te", "Rh", "Rh", "Rh", "Te", "Te", "Te", "Te", "Te", "Te"], "cartesian_positions_angstrom": [[-1.949, 1.859, -17.607], [0.419, 7.387, -18.007], [-7.201, 4.763, -17.925], [-3.412, 6.129, -18.084], [-5.881, 7.082, -17.809], [-2.047, 8.374, -17.797], [-0.766, 4.224, -14.982], [-4.667, 9.43, -14.654], [-4.336, 2.927, -15.198], [0.284, 7.427, -15.353], [-3.476, 6.259, -15.425], [-7.146, 4.833, -15.174], [-5.955, 7.128, -15.125], [-2.135, 8.548, -15.053], [-1.977, 1.832, -14.838], [-5.893, 3.16, -13.177], [-5.663, 7.672, -12.91], [-1.94, 8.53, -12.729], [1.976, 8.449, -12.716], [-1.888, 3.252, -12.761], [-4.077, 3.729, -11.79], [-7.556, 3.844, -11.644], [0.078, 3.812, -11.538], [0.003, 7.814, -11.585], [-3.804, 7.716, -11.504], [-3.85, 5.673, -10.326], [-0.017, 5.817, -10.279], [0.11, 1.883, -10.18], [-3.934, 9.672, -10.186], [-3.84, 1.988, -10.167], [-1.946, 5.749, -8.914], [-5.689, 5.75, -8.828], [-1.876, 1.937, -8.857], [1.863, 5.79, -8.831], [-1.963, 9.638, -8.851], [-1.947, 7.685, -7.524], [-1.898, 3.856, -7.497], [-5.765, 7.694, -7.491], [1.91, 7.714, -7.479], [-5.755, 3.84, -7.461], [-0.023, 7.694, -6.134], [-3.824, 3.844, -6.121], [-3.845, 7.695, -6.127], [-7.696, 3.849, -6.121], [0.01, 3.845, -6.121], [0.0, 9.616, -4.76], [-3.846, 5.77, -4.76], [-3.846, 9.616, -4.76], [0.0, 1.923, -4.76], [0.0, 5.77, -4.76], [1.923, 5.77, -3.4], [-1.923, 1.923, -3.4], [-1.923, 5.77, -3.4], [-1.923, 9.616, -3.4], [-5.77, 5.77, -3.4], [1.923, 7.693, -2.04], [-1.923, 3.846, -2.04], [-1.923, 7.693, -2.04], [-5.77, 3.846, -2.04], [-5.77, 7.693, -2.04], [-3.846, 7.693, -0.68], [-7.693, 3.846, -0.68], [0.0, 3.846, -0.68], [0.0, 7.693, -0.68], [-3.846, 3.846, -0.68], [-3.846, 9.616, 0.68], [0.0, 1.923, 0.68], [0.0, 5.77, 0.68], [0.0, 9.616, 0.68], [-3.846, 5.77, 0.68], [-1.923, 5.77, 2.04], [-1.923, 9.616, 2.04], [-5.77, 5.77, 2.04], [1.923, 5.77, 2.04], [-1.923, 1.923, 2.04], [-1.923, 7.693, 3.4], [-5.77, 3.846, 3.4], [-5.77, 7.693, 3.4], [1.923, 7.693, 3.4], [-1.923, 3.846, 3.4], [0.0, 3.846, 4.76], [0.0, 7.693, 4.76], [-3.846, 3.846, 4.76], [-3.846, 7.693, 4.76], [-3.846, 11.539, 4.76], [0.002, 5.758, 6.181], [-0.026, 9.623, 6.075], [-3.797, 5.772, 6.174], [-3.94, 9.602, 6.105], [0.053, 1.937, 6.095], [-2.002, 9.563, 7.362], [-1.909, 1.983, 7.351], [-5.737, 5.792, 7.527], [1.907, 5.77, 7.605], [-1.888, 5.747, 7.628], [-5.794, 3.748, 8.721], [1.901, 7.855, 8.77], [-1.827, 7.782, 8.884], [-5.741, 7.673, 9.034], [-1.883, 3.731, 8.931], [0.007, 0.38, 10.04], [-3.925, 3.128, 9.971], [0.004, 3.424, 10.406], [-3.689, 7.338, 10.209], [0.083, 8.386, 10.182], [0.458, 1.62, 12.021], [-4.676, 4.277, 12.154], [3.07, 6.801, 12.104], [-3.298, 6.503, 12.276], [0.548, 7.696, 12.372], [-0.786, 5.426, 12.09], [2.021, 3.665, 12.837], [-1.855, 8.662, 12.841], [-2.022, 2.273, 12.808], [0.6, 1.335, 14.829], [-3.207, 6.393, 15.072], [0.625, 7.651, 15.127], [2.019, 3.505, 15.45], [-1.832, 8.63, 15.487], [-1.83, 2.222, 15.425], [-0.441, 4.482, 15.837], [-4.302, 9.606, 15.806], [-4.275, 3.191, 15.803], [2.007, 3.51, 18.107], [-1.833, 8.64, 18.134], [-1.814, 2.248, 18.087], [-0.444, 4.495, 18.483], [-4.293, 9.607, 18.438], [-4.286, 3.2, 18.433], [-2.904, 5.455, 18.791], [0.953, 6.72, 18.87], [-6.748, 4.17, 18.725], [-0.465, 4.499, 21.13], [-4.272, 9.651, 21.084], [-4.303, 3.243, 21.08]]}, "structure_relaxed_in_r2scan": {"lattice_angstrom": [[3.846, 7.693, 0.0], [-7.693, 3.846, 0.0], [-3.411, -2.119, 39.276]], "species": ["Te", "Rh", "Rh", "Rh", "Te", "Te", "Te", "Te", "Te", "Te", "Te", "Te", "Rh", "Rh", "Rh", "Rh", "Si", "Si", "Si", "Si", "Si", "Si", "Si", "Si", "Si", "Si", "Si", "Si", "Si", "Si", "Si", "Si", "Si", "Si", "Si", "Si", "Si", "Si", "Si", "Si", "Si", "Si", "Si", "Si", "Si", "Si", "Si", "Si", "Si", "Si", "Si", "Si", "Si", "Si", "Si", "Si", "Si", "Si", "Si", "Si", "Si", "Si", "Si", "Si", "Si", "Si", "Si", "Si", "Si", "Si", "Si", "Si", "Si", "Si", "Si", "Si", "Si", "Si", "Si", "Si", "Si", "Si", "Si", "Si", "Si", "Si", "Si", "Si", "Si", "Si", "Si", "Si", "Si", "Si", "Si", "Si", "Si", "Si", "Si", "Si", "Si", "Si", "Si", "Si", "Si", "Rh", "Te", "Te", "Rh", "Rh", "Te", "Te", "Te", "Te", "Te", "Te", "Te", "Rh", "Rh", "Rh", "Te", "Te", "Te", "Te", "Te", "Te", "Rh", "Rh", "Rh", "Te", "Te", "Te", "Te", "Te", "Te"], "cartesian_positions_angstrom": [[-1.901, 1.97, -17.572], [0.524, 7.455, -17.953], [-7.129, 4.9, -17.828], [-3.348, 6.201, -18.03], [-5.794, 7.214, -17.818], [-1.951, 8.448, -17.783], [-0.706, 4.252, -14.961], [-4.54, 9.441, -14.722], [-4.359, 2.953, -15.138], [0.361, 7.402, -15.274], [-3.428, 6.241, -15.377], [-7.162, 4.843, -15.115], [-5.916, 7.118, -15.101], [-2.053, 8.501, -15.023], [-1.97, 1.905, -14.797], [-5.953, 3.076, -13.126], [-5.696, 7.653, -12.899], [-1.952, 8.459, -12.691], [1.942, 8.417, -12.722], [-1.945, 3.284, -12.747], [-4.129, 3.718, -11.754], [-7.599, 3.83, -11.624], [0.042, 3.797, -11.532], [-0.004, 7.78, -11.556], [-3.835, 7.69, -11.5], [-3.875, 5.657, -10.31], [-0.024, 5.789, -10.259], [0.086, 1.87, -10.172], [-3.944, 9.651, -10.178], [-3.855, 1.972, -10.159], [-1.958, 5.735, -8.91], [-5.711, 5.745, -8.82], [-1.895, 1.931, -8.85], [1.858, 5.775, -8.822], [-1.973, 9.626, -8.845], [-1.954, 7.672, -7.525], [-1.904, 3.849, -7.491], [-5.773, 7.685, -7.48], [1.9, 7.703, -7.477], [-5.767, 3.833, -7.459], [-0.03, 7.694, -6.134], [-3.833, 3.841, -6.122], [-3.85, 7.694, -6.125], [-7.704, 3.847, -6.12], [0.003, 3.844, -6.117], [0.0, 9.616, -4.76], [-3.846, 5.77, -4.76], [-3.846, 9.616, -4.76], [0.0, 1.923, -4.76], [0.0, 5.77, -4.76], [1.923, 5.77, -3.4], [-1.923, 1.923, -3.4], [-1.923, 5.77, -3.4], [-1.923, 9.616, -3.4], [-5.77, 5.77, -3.4], [1.923, 7.693, -2.04], [-1.923, 3.846, -2.04], [-1.923, 7.693, -2.04], [-5.77, 3.846, -2.04], [-5.77, 7.693, -2.04], [-3.846, 7.693, -0.68], [-7.693, 3.846, -0.68], [0.0, 3.846, -0.68], [0.0, 7.693, -0.68], [-3.846, 3.846, -0.68], [-3.846, 9.616, 0.68], [0.0, 1.923, 0.68], [0.0, 5.77, 0.68], [0.0, 9.616, 0.68], [-3.846, 5.77, 0.68], [-1.923, 5.77, 2.04], [-1.923, 9.616, 2.04], [-5.77, 5.77, 2.04], [1.923, 5.77, 2.04], [-1.923, 1.923, 2.04], [-1.923, 7.693, 3.4], [-5.77, 3.846, 3.4], [-5.77, 7.693, 3.4], [1.923, 7.693, 3.4], [-1.923, 3.846, 3.4], [0.0, 3.846, 4.76], [0.0, 7.693, 4.76], [-3.846, 3.846, 4.76], [-3.846, 7.693, 4.76], [-3.846, 11.539, 4.76], [0.014, 5.761, 6.176], [-0.022, 9.624, 6.08], [-3.793, 5.773, 6.169], [-3.932, 9.602, 6.103], [0.049, 1.938, 6.098], [-1.997, 9.573, 7.363], [-1.908, 1.98, 7.359], [-5.734, 5.794, 7.512], [1.918, 5.777, 7.601], [-1.873, 5.748, 7.609], [-5.792, 3.764, 8.718], [1.917, 7.852, 8.782], [-1.816, 7.779, 8.867], [-5.751, 7.673, 9.016], [-1.867, 3.744, 8.923], [0.024, 0.388, 10.052], [-3.911, 3.14, 9.938], [0.014, 3.416, 10.402], [-3.686, 7.33, 10.187], [0.082, 8.413, 10.162], [0.434, 1.624, 12.047], [-4.671, 4.299, 12.126], [2.986, 6.852, 12.135], [-3.314, 6.549, 12.269], [0.506, 7.777, 12.37], [-0.798, 5.485, 12.106], [1.989, 3.71, 12.823], [-1.897, 8.75, 12.814], [-2.051, 2.364, 12.804], [0.579, 1.344, 14.873], [-3.217, 6.425, 15.079], [0.606, 7.693, 15.153], [1.993, 3.554, 15.425], [-1.85, 8.7, 15.454], [-1.87, 2.286, 15.393], [-0.455, 4.509, 15.763], [-4.311, 9.614, 15.771], [-4.304, 3.241, 15.707], [2.026, 3.457, 18.113], [-1.817, 8.553, 18.116], [-1.83, 2.192, 18.075], [-0.438, 4.433, 18.416], [-4.254, 9.535, 18.396], [-4.306, 3.139, 18.338], [-2.897, 5.378, 18.675], [0.972, 6.648, 18.759], [-6.75, 4.123, 18.588], [-0.42, 4.384, 21.058], [-4.278, 9.516, 21.046], [-4.299, 3.112, 20.981]]}}, {"contact_face": "(10-10)", "contact_strains_percent": [4.4, -2.3], "area_angstrom2": 88.8, "formula": "Rh16Si102Te30", "electron_barrier_eV": 0.44, "hole_barrier_eV": 0.68, "interface_energy_J_per_m2": 0.61, "rough_electron_barriers_at_the_semiconductors_upper_and_lower_faces_from_the_field_in_its_middle_eV": [0.62, 0.26], "k_mesh": [4, 2, 1], "largest_force_eV_per_angstrom": 0.063, "relaxation_settled": true, "thickest_mixed_layer_angstrom": 0.0, "contact_atoms": 46, "contact_atoms_over_3.6_angstrom_from_the_semiconductors": 30, "structure_from_the_learned_potential": {"lattice_angstrom": [[7.693, 0.0, 0.0], [0.0, 11.539, 0.0], [2.111, 0.206, 36.449]], "species": ["Rh", "Rh", "Rh", "Rh", "Te", "Te", "Te", "Te", "Te", "Te", "Si", "Si", "Si", "Si", "Si", "Si", "Si", "Si", "Si", "Si", "Si", "Si", "Si", "Si", "Si", "Si", "Si", "Si", "Si", "Si", "Si", "Si", "Si", "Si", "Si", "Si", "Si", "Si", "Si", "Si", "Si", "Si", "Si", "Si", "Si", "Si", "Si", "Si", "Si", "Si", "Si", "Si", "Si", "Si", "Si", "Si", "Si", "Si", "Si", "Si", "Si", "Si", "Si", "Si", "Si", "Si", "Si", "Si", "Si", "Si", "Si", "Si", "Si", "Si", "Si", "Si", "Si", "Si", "Si", "Si", "Si", "Si", "Si", "Si", "Si", "Si", "Si", "Si", "Si", "Si", "Si", "Si", "Si", "Si", "Si", "Si", "Si", "Si", "Si", "Si", "Si", "Si", "Si", "Si", "Si", "Si", "Si", "Si", "Si", "Si", "Si", "Si", "Rh", "Rh", "Rh", "Rh", "Te", "Te", "Te", "Te", "Te", "Te", "Te", "Te", "Rh", "Rh", "Rh", "Rh", "Te", "Te", "Te", "Te", "Te", "Te", "Te", "Te", "Rh", "Rh", "Rh", "Rh", "Te", "Te", "Te", "Te", "Te", "Te", "Te", "Te"], "cartesian_positions_angstrom": [[1.945, 7.167, -15.364], [5.79, 7.072, -15.247], [1.913, 1.911, -14.937], [5.76, 1.859, -14.844], [3.816, 3.553, -13.965], [0.013, 3.553, -13.961], [3.85, 8.296, -13.952], [0.031, 8.296, -13.955], [1.928, 11.496, -13.089], [5.774, 11.446, -13.03], [3.14, 3.783, -11.514], [0.705, 3.783, -11.513], [3.149, 7.719, -11.552], [0.713, 7.722, -11.551], [3.822, 0.049, -11.394], [0.032, 0.05, -11.395], [3.751, 5.763, -10.345], [0.104, 5.764, -10.345], [3.779, 9.569, -10.191], [0.075, 9.57, -10.192], [3.785, 1.992, -10.132], [0.063, 1.993, -10.129], [5.773, 5.771, -9.045], [1.927, 5.773, -8.826], [5.773, 9.571, -8.906], [5.77, 1.98, -8.858], [1.924, 1.899, -8.711], [1.926, 9.645, -8.748], [5.772, 7.648, -7.552], [5.772, 3.911, -7.532], [5.772, 11.533, -7.538], [1.925, 7.686, -7.451], [1.925, 3.868, -7.439], [1.924, 11.532, -7.382], [3.879, -0.002, -6.11], [3.866, 3.861, -6.124], [3.867, 7.682, -6.134], [-0.03, -0.002, -6.109], [-0.015, 3.861, -6.124], [-0.017, 7.682, -6.133], [3.846, 1.923, -4.76], [3.846, 5.77, -4.76], [3.846, 9.616, -4.76], [0.0, 1.923, -4.76], [0.0, 5.77, -4.76], [0.0, 9.616, -4.76], [5.77, 9.616, -3.4], [5.77, 1.923, -3.4], [5.77, 5.77, -3.4], [1.923, 9.616, -3.4], [1.923, 1.923, -3.4], [1.923, 5.77, -3.4], [5.77, 11.539, -2.04], [5.77, 3.846, -2.04], [5.77, 7.693, -2.04], [1.923, 11.539, -2.04], [1.923, 3.846, -2.04], [1.923, 7.693, -2.04], [0.0, 7.693, -0.68], [0.0, 0.0, -0.68], [0.0, 3.846, -0.68], [3.846, 7.693, -0.68], [3.846, 0.0, -0.68], [3.846, 3.846, -0.68], [0.0, 9.616, 0.68], [0.0, 1.923, 0.68], [0.0, 5.77, 0.68], [3.846, 9.616, 0.68], [3.846, 1.923, 0.68], [3.846, 5.77, 0.68], [1.923, 5.77, 2.04], [1.923, 9.616, 2.04], [1.923, 1.923, 2.04], [5.77, 5.77, 2.04], [5.77, 9.616, 2.04], [5.77, 1.923, 2.04], [1.923, 7.693, 3.4], [1.923, 11.539, 3.4], [1.923, 3.846, 3.4], [5.77, 7.693, 3.4], [5.77, 11.539, 3.4], [5.77, 3.846, 3.4], [3.846, 3.846, 4.76], [3.846, 7.693, 4.76], [3.846, 0.0, 4.76], [0.0, 3.846, 4.76], [0.0, 7.693, 4.76], [0.0, 0.0, 4.76], [3.825, 5.779, 6.078], [3.864, 9.611, 6.179], [3.843, 1.915, 6.118], [7.672, 5.779, 6.078], [7.71, 9.611, 6.179], [7.689, 1.915, 6.118], [1.897, 5.78, 7.41], [5.744, 5.78, 7.41], [1.919, 1.88, 7.482], [5.765, 1.88, 7.482], [1.945, 9.571, 7.592], [5.792, 9.571, 7.592], [1.894, 3.857, 8.748], [5.741, 3.857, 8.748], [5.76, 7.583, 8.909], [1.913, 7.583, 8.909], [5.814, 11.53, 8.915], [1.967, 11.53, 8.915], [7.663, 4.344, 9.971], [3.816, 4.344, 9.97], [7.646, 6.675, 10.296], [3.8, 6.675, 10.296], [7.757, 11.398, 10.464], [3.91, 11.399, 10.463], [1.993, 1.042, 11.074], [5.84, 1.042, 11.073], [1.851, 7.633, 11.258], [5.697, 7.633, 11.258], [3.92, 2.686, 11.965], [7.766, 2.686, 11.966], [7.643, 9.276, 11.989], [3.796, 9.276, 11.989], [2.232, 5.958, 13.266], [6.077, 5.96, 13.266], [2.032, 0.192, 13.625], [5.875, 0.191, 13.624], [8.05, 7.519, 14.233], [7.802, 1.739, 14.604], [4.202, 7.523, 14.231], [3.956, 1.747, 14.6], [2.249, 8.962, 15.441], [2.034, 3.223, 15.689], [6.1, 8.961, 15.439], [5.887, 3.224, 15.689], [7.853, 0.447, 16.876], [7.95, 6.248, 16.52], [4.007, 0.474, 16.883], [4.102, 6.256, 16.52], [6.026, 7.618, 17.721], [5.944, 1.902, 18.012], [2.174, 7.619, 17.726], [2.073, 1.902, 18.012], [7.938, 8.872, 19.084], [7.857, 3.273, 19.233], [4.096, 8.945, 19.001], [4.01, 3.3, 19.164], [5.96, 0.668, 20.352], [5.987, 6.104, 19.891], [2.092, 0.668, 20.353], [2.126, 6.102, 19.894]]}, "structure_relaxed_in_r2scan": {"lattice_angstrom": [[7.693, 0.0, 0.0], [0.0, 11.539, 0.0], [2.108, 0.178, 36.492]], "species": ["Rh", "Rh", "Rh", "Rh", "Te", "Te", "Te", "Te", "Te", "Te", "Si", "Si", "Si", "Si", "Si", "Si", "Si", "Si", "Si", "Si", "Si", "Si", "Si", "Si", "Si", "Si", "Si", "Si", "Si", "Si", "Si", "Si", "Si", "Si", "Si", "Si", "Si", "Si", "Si", "Si", "Si", "Si", "Si", "Si", "Si", "Si", "Si", "Si", "Si", "Si", "Si", "Si", "Si", "Si", "Si", "Si", "Si", "Si", "Si", "Si", "Si", "Si", "Si", "Si", "Si", "Si", "Si", "Si", "Si", "Si", "Si", "Si", "Si", "Si", "Si", "Si", "Si", "Si", "Si", "Si", "Si", "Si", "Si", "Si", "Si", "Si", "Si", "Si", "Si", "Si", "Si", "Si", "Si", "Si", "Si", "Si", "Si", "Si", "Si", "Si", "Si", "Si", "Si", "Si", "Si", "Si", "Si", "Si", "Si", "Si", "Si", "Si", "Rh", "Rh", "Rh", "Rh", "Te", "Te", "Te", "Te", "Te", "Te", "Te", "Te", "Rh", "Rh", "Rh", "Rh", "Te", "Te", "Te", "Te", "Te", "Te", "Te", "Te", "Rh", "Rh", "Rh", "Rh", "Te", "Te", "Te", "Te", "Te", "Te", "Te", "Te"], "cartesian_positions_angstrom": [[1.952, 7.14, -15.344], [5.798, 7.029, -15.233], [1.911, 1.939, -14.961], [5.759, 1.876, -14.866], [3.818, 3.549, -13.967], [0.006, 3.55, -13.962], [3.851, 8.268, -13.944], [0.045, 8.271, -13.952], [1.924, 11.521, -13.121], [5.771, 11.47, -13.051], [3.136, 3.768, -11.512], [0.707, 3.769, -11.51], [3.15, 7.711, -11.541], [0.712, 7.711, -11.543], [3.814, 0.042, -11.405], [0.036, 0.042, -11.405], [3.748, 5.747, -10.341], [0.102, 5.749, -10.341], [3.783, 9.569, -10.198], [0.07, 9.568, -10.201], [3.787, 1.979, -10.132], [0.06, 1.979, -10.13], [5.771, 5.767, -9.044], [1.925, 5.772, -8.832], [5.773, 9.571, -8.91], [5.77, 1.975, -8.858], [1.924, 1.89, -8.716], [1.925, 9.652, -8.759], [5.77, 7.647, -7.557], [5.771, 3.906, -7.533], [5.771, 11.532, -7.545], [1.924, 7.687, -7.464], [1.924, 3.865, -7.45], [1.924, 11.53, -7.38], [3.883, -0.004, -6.11], [3.863, 3.861, -6.126], [3.865, 7.683, -6.136], [-0.034, -0.004, -6.11], [-0.015, 3.86, -6.126], [-0.017, 7.683, -6.136], [3.846, 1.923, -4.76], [3.846, 5.77, -4.76], [3.846, 9.616, -4.76], [0.0, 1.923, -4.76], [0.0, 5.77, -4.76], [0.0, 9.616, -4.76], [5.77, 9.616, -3.4], [5.77, 1.923, -3.4], [5.77, 5.77, -3.4], [1.923, 9.616, -3.4], [1.923, 1.923, -3.4], [1.923, 5.77, -3.4], [5.77, 11.539, -2.04], [5.77, 3.846, -2.04], [5.77, 7.693, -2.04], [1.923, 11.539, -2.04], [1.923, 3.846, -2.04], [1.923, 7.693, -2.04], [0.0, 7.693, -0.68], [0.0, 0.0, -0.68], [0.0, 3.846, -0.68], [3.846, 7.693, -0.68], [3.846, 0.0, -0.68], [3.846, 3.846, -0.68], [0.0, 9.616, 0.68], [0.0, 1.923, 0.68], [0.0, 5.77, 0.68], [3.846, 9.616, 0.68], [3.846, 1.923, 0.68], [3.846, 5.77, 0.68], [1.923, 5.77, 2.04], [1.923, 9.616, 2.04], [1.923, 1.923, 2.04], [5.77, 5.77, 2.04], [5.77, 9.616, 2.04], [5.77, 1.923, 2.04], [1.923, 7.693, 3.4], [1.923, 11.539, 3.4], [1.923, 3.846, 3.4], [5.77, 7.693, 3.4], [5.77, 11.539, 3.4], [5.77, 3.846, 3.4], [3.846, 3.846, 4.76], [3.846, 7.693, 4.76], [3.846, 0.0, 4.76], [0.0, 3.846, 4.76], [0.0, 7.693, 4.76], [0.0, 0.0, 4.76], [3.837, 5.779, 6.078], [3.863, 9.616, 6.184], [3.839, 1.915, 6.109], [7.683, 5.779, 6.078], [7.709, 9.616, 6.184], [7.685, 1.915, 6.109], [1.912, 5.782, 7.409], [5.76, 5.782, 7.409], [1.913, 1.878, 7.466], [5.76, 1.878, 7.467], [1.944, 9.574, 7.604], [5.791, 9.573, 7.604], [1.902, 3.844, 8.729], [5.749, 3.843, 8.73], [5.759, 7.589, 8.918], [1.912, 7.589, 8.918], [5.827, 11.553, 8.916], [1.98, 11.554, 8.916], [7.67, 4.363, 9.943], [3.824, 4.363, 9.941], [7.668, 6.688, 10.276], [3.82, 6.688, 10.274], [7.767, 11.42, 10.452], [3.922, 11.425, 10.454], [2.013, 1.074, 11.055], [5.863, 1.078, 11.053], [1.876, 7.653, 11.274], [5.722, 7.654, 11.274], [3.942, 2.736, 11.944], [7.79, 2.734, 11.947], [7.668, 9.313, 11.987], [3.82, 9.314, 11.99], [2.224, 5.977, 13.247], [6.063, 5.977, 13.249], [2.02, 0.179, 13.62], [5.866, 0.183, 13.616], [8.036, 7.494, 14.256], [7.793, 1.681, 14.585], [4.19, 7.514, 14.242], [3.947, 1.686, 14.578], [2.252, 8.935, 15.44], [2.026, 3.161, 15.692], [6.106, 8.936, 15.44], [5.878, 3.162, 15.69], [7.842, 0.464, 16.884], [7.942, 6.244, 16.527], [3.997, 0.476, 16.886], [4.097, 6.274, 16.525], [6.022, 7.607, 17.739], [5.927, 1.887, 18.02], [2.154, 7.606, 17.739], [2.074, 1.886, 18.023], [7.93, 8.782, 19.153], [7.854, 3.233, 19.232], [4.085, 8.853, 19.053], [4.007, 3.266, 19.163], [5.951, 0.683, 20.378], [5.986, 6.09, 19.896], [2.084, 0.68, 20.379], [2.134, 6.09, 19.898]]}}, {"contact_face": "(10-10)", "contact_strains_percent": [3.6, -1.6], "area_angstrom2": 88.8, "formula": "Rh22Si108Te32", "electron_barrier_eV": 0.79, "hole_barrier_eV": 0.33, "interface_energy_J_per_m2": 0.71, "rough_electron_barriers_at_the_semiconductors_upper_and_lower_faces_from_the_field_in_its_middle_eV": [0.85, 0.72], "k_mesh": [6, 2, 1], "largest_force_eV_per_angstrom": 0.046, "relaxation_settled": true, "thickest_mixed_layer_angstrom": 1.9, "contact_atoms": 54, "contact_atoms_over_3.6_angstrom_from_the_semiconductors": 31, "structure_from_the_learned_potential": {"lattice_angstrom": [[3.846, 3.846, 0.0], [-11.539, 11.539, 0.0], [-6.155, 3.999, 38.64]], "species": ["Te", "Te", "Te", "Te", "Te", "Te", "Te", "Te", "Rh", "Rh", "Rh", "Si", "Si", "Rh", "Si", "Rh", "Si", "Si", "Si", "Si", "Si", "Si", "Si", "Si", "Si", "Si", "Si", "Si", "Si", "Si", "Si", "Si", "Si", "Si", "Si", "Si", "Si", "Si", "Si", "Si", "Si", "Si", "Si", "Si", "Si", "Si", "Si", "Si", "Si", "Si", "Si", "Si", "Si", "Si", "Si", "Si", "Si", "Si", "Si", "Si", "Si", "Si", "Si", "Si", "Si", "Si", "Si", "Si", "Si", "Si", "Si", "Si", "Si", "Si", "Si", "Si", "Si", "Si", "Si", "Si", "Si", "Si", "Si", "Si", "Si", "Si", "Si", "Si", "Si", "Si", "Si", "Si", "Si", "Si", "Si", "Si", "Si", "Si", "Si", "Si", "Si", "Si", "Si", "Si", "Si", "Si", "Si", "Si", "Si", "Si", "Si", "Si", "Si", "Rh", "Si", "Si", "Si", "Si", "Si", "Si", "Rh", "Si", "Si", "Rh", "Rh", "Rh", "Te", "Te", "Te", "Te", "Te", "Te", "Te", "Te", "Rh", "Rh", "Rh", "Rh", "Te", "Te", "Te", "Te", "Te", "Te", "Te", "Te", "Rh", "Rh", "Rh", "Rh", "Te", "Te", "Te", "Te", "Te", "Te", "Te", "Te", "Rh", "Rh", "Rh", "Rh"], "cartesian_positions_angstrom": [[-8.708, 13.242, -15.107], [-5.924, 10.203, -15.001], [-3.181, 7.322, -14.902], [-0.297, 4.445, -14.566], [-0.149, 7.664, -13.804], [-6.498, 6.707, -13.677], [-9.232, 9.868, -13.62], [-0.693, 1.248, -13.538], [-7.967, 14.118, -12.687], [-4.121, 6.28, -12.662], [-6.714, 9.203, -12.609], [-6.156, 11.494, -12.303], [1.415, 2.136, -12.226], [-0.439, 3.558, -11.854], [-4.636, 8.334, -11.9], [-8.366, 11.575, -11.644], [-2.841, 3.708, -11.518], [-4.122, 11.624, -11.188], [-10.723, 11.575, -11.042], [0.03, 5.501, -10.508], [-3.763, 5.664, -10.402], [-7.772, 13.323, -10.216], [-7.679, 9.868, -10.177], [-0.013, 2.055, -10.065], [-3.836, 9.615, -10.105], [-1.849, 5.822, -9.012], [1.816, 5.686, -8.878], [-5.8, 13.449, -8.86], [-5.657, 5.696, -8.919], [1.926, 2.03, -8.739], [-5.782, 9.662, -8.779], [-1.944, 3.865, -7.606], [-9.635, 11.556, -7.497], [-5.764, 7.652, -7.528], [-1.886, 7.656, -7.514], [-5.763, 11.566, -7.426], [1.922, 3.898, -7.383], [-7.668, 7.688, -6.118], [-7.712, 11.539, -6.117], [-3.818, 3.849, -6.146], [-3.832, 7.687, -6.152], [-11.524, 11.548, -6.092], [-0.055, 3.845, -6.135], [-7.693, 9.616, -4.76], [-7.693, 13.462, -4.76], [-3.846, 5.77, -4.76], [-3.846, 9.616, -4.76], [0.0, 1.923, -4.76], [0.0, 5.77, -4.76], [-5.77, 5.77, -3.4], [-5.77, 9.616, -3.4], [-1.923, 1.923, -3.4], [-1.923, 5.77, -3.4], [-9.616, 9.616, -3.4], [-9.616, 13.462, -3.4], [-5.77, 7.693, -2.04], [-5.77, 11.539, -2.04], [-1.923, 3.846, -2.04], [-1.923, 7.693, -2.04], [-9.616, 11.539, -2.04], [1.923, 3.846, -2.04], [-3.846, 3.846, -0.68], [-3.846, 7.693, -0.68], [-11.539, 11.539, -0.68], [0.0, 3.846, -0.68], [-7.693, 7.693, -0.68], [-7.693, 11.539, -0.68], [-3.846, 5.77, 0.68], [-3.846, 9.616, 0.68], [0.0, 1.923, 0.68], [0.0, 5.77, 0.68], [-7.693, 9.616, 0.68], [-7.693, 13.462, 0.68], [-1.923, 1.923, 2.04], [-1.923, 5.77, 2.04], [-9.616, 9.616, 2.04], [-9.616, 13.462, 2.04], [-5.77, 5.77, 2.04], [-5.77, 9.616, 2.04], [-1.923, 3.846, 3.4], [-1.923, 7.693, 3.4], [-9.616, 11.539, 3.4], [1.923, 3.846, 3.4], [-5.77, 7.693, 3.4], [-5.77, 11.539, 3.4], [-11.539, 11.539, 4.76], [0.0, 3.846, 4.76], [-7.693, 7.693, 4.76], [-7.693, 11.539, 4.76], [-3.846, 3.846, 4.76], [-3.846, 7.693, 4.76], [-0.012, 1.914, 6.134], [0.024, 5.777, 6.125], [-7.714, 9.617, 6.145], [-7.712, 13.457, 6.117], [-3.85, 5.775, 6.117], [-3.822, 9.617, 6.122], [-1.918, 5.747, 7.442], [-5.749, 9.654, 7.466], [-5.752, 5.809, 7.517], [-9.627, 13.417, 7.49], [-5.82, 13.404, 7.511], [-1.918, 1.961, 7.535], [-1.861, 7.658, 8.777], [1.808, 3.821, 8.8], [-5.853, 7.784, 8.859], [-9.568, 11.475, 8.857], [-5.805, 11.503, 8.935], [-1.826, 3.919, 8.935], [-3.841, 7.756, 10.026], [3.758, 3.797, 10.077], [0.018, 7.417, 10.22], [-7.696, 8.356, 10.289], [-7.684, 10.836, 10.296], [0.083, 3.968, 10.431], [-3.567, 5.744, 11.086], [-7.542, 13.185, 11.081], [-0.684, 1.89, 11.44], [-9.463, 11.769, 11.579], [-5.849, 11.142, 11.652], [0.738, 5.84, 11.873], [-3.198, 8.934, 11.966], [-1.531, 5.993, 12.15], [-9.392, 9.553, 12.306], [-3.72, 11.149, 12.526], [-0.973, 8.22, 12.584], [-5.018, 6.997, 13.411], [-2.283, 3.937, 13.579], [0.91, 1.629, 13.497], [-7.317, 9.744, 13.792], [-7.027, 13.305, 14.542], [1.225, 4.647, 14.505], [-4.338, 10.374, 15.022], [-1.68, 7.461, 15.036], [-0.112, 0.331, 15.519], [-3.07, 3.122, 15.946], [-5.777, 6.084, 15.971], [-8.651, 8.96, 15.96], [-9.34, 11.372, 16.873], [-0.632, 2.589, 16.875], [-3.428, 5.51, 17.075], [-6.294, 8.446, 17.121], [2.86, 3.216, 17.903], [-0.12, 6.032, 18.204], [-2.936, 9.0, 18.228], [-5.844, 11.831, 18.195], [-1.539, 1.659, 19.194], [-4.44, 4.577, 19.32], [-7.334, 7.493, 19.371], [-10.225, 10.388, 19.201], [0.804, 1.18, 20.362], [-2.042, 4.009, 20.35], [-4.959, 6.977, 20.455], [-7.91, 9.845, 20.484], [1.305, 4.634, 21.497], [-1.561, 7.54, 21.663], [-4.39, 10.378, 21.684], [-7.294, 13.262, 21.51], [-2.986, 3.178, 22.66], [-5.837, 6.082, 22.786], [-8.817, 8.882, 22.823], [-0.182, 0.22, 22.638]]}, "structure_relaxed_in_r2scan": {"lattice_angstrom": [[3.846, 3.846, 0.0], [-11.539, 11.539, 0.0], [-6.154, 3.996, 38.626]], "species": ["Te", "Te", "Te", "Te", "Te", "Te", "Te", "Te", "Rh", "Rh", "Rh", "Si", "Si", "Rh", "Si", "Rh", "Si", "Si", "Si", "Si", "Si", "Si", "Si", "Si", "Si", "Si", "Si", "Si", "Si", "Si", "Si", "Si", "Si", "Si", "Si", "Si", "Si", "Si", "Si", "Si", "Si", "Si", "Si", "Si", "Si", "Si", "Si", "Si", "Si", "Si", "Si", "Si", "Si", "Si", "Si", "Si", "Si", "Si", "Si", "Si", "Si", "Si", "Si", "Si", "Si", "Si", "Si", "Si", "Si", "Si", "Si", "Si", "Si", "Si", "Si", "Si", "Si", "Si", "Si", "Si", "Si", "Si", "Si", "Si", "Si", "Si", "Si", "Si", "Si", "Si", "Si", "Si", "Si", "Si", "Si", "Si", "Si", "Si", "Si", "Si", "Si", "Si", "Si", "Si", "Si", "Si", "Si", "Si", "Si", "Si", "Si", "Si", "Si", "Rh", "Si", "Si", "Si", "Si", "Si", "Si", "Rh", "Si", "Si", "Rh", "Rh", "Rh", "Te", "Te", "Te", "Te", "Te", "Te", "Te", "Te", "Rh", "Rh", "Rh", "Rh", "Te", "Te", "Te", "Te", "Te", "Te", "Te", "Te", "Rh", "Rh", "Rh", "Rh", "Te", "Te", "Te", "Te", "Te", "Te", "Te", "Te", "Rh", "Rh", "Rh", "Rh"], "cartesian_positions_angstrom": [[-8.704, 13.212, -15.093], [-5.896, 10.162, -14.949], [-3.214, 7.207, -14.835], [-0.309, 4.41, -14.607], [-0.139, 7.629, -13.87], [-6.501, 6.641, -13.708], [-9.245, 9.826, -13.618], [-0.712, 1.264, -13.543], [-7.972, 14.143, -12.707], [-4.152, 6.098, -12.57], [-6.699, 9.114, -12.569], [-6.161, 11.427, -12.268], [1.426, 2.103, -12.198], [-0.39, 3.605, -11.847], [-4.648, 8.187, -11.812], [-8.383, 11.614, -11.66], [-2.798, 3.761, -11.549], [-4.121, 11.546, -11.196], [-10.729, 11.582, -11.053], [0.025, 5.54, -10.486], [-3.774, 5.678, -10.313], [-7.792, 13.324, -10.211], [-7.672, 9.866, -10.219], [-0.021, 2.09, -10.058], [-3.832, 9.561, -10.07], [-1.834, 5.823, -8.982], [1.82, 5.7, -8.884], [-5.79, 13.448, -8.878], [-5.666, 5.704, -8.863], [1.921, 2.023, -8.738], [-5.804, 9.659, -8.785], [-1.942, 3.859, -7.59], [-9.628, 11.55, -7.498], [-5.772, 7.668, -7.51], [-1.883, 7.652, -7.483], [-5.767, 11.564, -7.435], [1.926, 3.901, -7.39], [-7.676, 7.692, -6.113], [-7.711, 11.538, -6.117], [-3.812, 3.852, -6.135], [-3.838, 7.69, -6.143], [-11.52, 11.549, -6.096], [-0.047, 3.846, -6.133], [-7.693, 9.616, -4.76], [-7.693, 13.462, -4.76], [-3.846, 5.77, -4.76], [-3.846, 9.616, -4.76], [0.0, 1.923, -4.76], [0.0, 5.77, -4.76], [-5.77, 5.77, -3.4], [-5.77, 9.616, -3.4], [-1.923, 1.923, -3.4], [-1.923, 5.77, -3.4], [-9.616, 9.616, -3.4], [-9.616, 13.462, -3.4], [-5.77, 7.693, -2.04], [-5.77, 11.539, -2.04], [-1.923, 3.846, -2.04], [-1.923, 7.693, -2.04], [-9.616, 11.539, -2.04], [1.923, 3.846, -2.04], [-3.846, 3.846, -0.68], [-3.846, 7.693, -0.68], [-11.539, 11.539, -0.68], [0.0, 3.846, -0.68], [-7.693, 7.693, -0.68], [-7.693, 11.539, -0.68], [-3.846, 5.77, 0.68], [-3.846, 9.616, 0.68], [0.0, 1.923, 0.68], [0.0, 5.77, 0.68], [-7.693, 9.616, 0.68], [-7.693, 13.462, 0.68], [-1.923, 1.923, 2.04], [-1.923, 5.77, 2.04], [-9.616, 9.616, 2.04], [-9.616, 13.462, 2.04], [-5.77, 5.77, 2.04], [-5.77, 9.616, 2.04], [-1.923, 3.846, 3.4], [-1.923, 7.693, 3.4], [-9.616, 11.539, 3.4], [1.923, 3.846, 3.4], [-5.77, 7.693, 3.4], [-5.77, 11.539, 3.4], [-11.539, 11.539, 4.76], [0.0, 3.846, 4.76], [-7.693, 7.693, 4.76], [-7.693, 11.539, 4.76], [-3.846, 3.846, 4.76], [-3.846, 7.693, 4.76], [-0.015, 1.919, 6.13], [0.015, 5.783, 6.121], [-7.703, 9.622, 6.132], [-7.699, 13.457, 6.12], [-3.848, 5.778, 6.121], [-3.82, 9.615, 6.116], [-1.918, 5.759, 7.456], [-5.746, 9.668, 7.449], [-5.751, 5.815, 7.515], [-9.628, 13.434, 7.482], [-5.794, 13.421, 7.507], [-1.928, 1.987, 7.52], [-1.841, 7.671, 8.788], [1.809, 3.854, 8.773], [-5.859, 7.798, 8.838], [-9.561, 11.498, 8.842], [-5.798, 11.52, 8.911], [-1.811, 3.927, 8.95], [-3.842, 7.801, 10.016], [3.744, 3.775, 10.059], [0.028, 7.431, 10.254], [-7.655, 8.407, 10.311], [-7.687, 10.849, 10.28], [0.114, 3.969, 10.427], [-3.566, 5.805, 11.105], [-7.554, 13.182, 11.041], [-0.667, 1.873, 11.45], [-9.488, 11.769, 11.513], [-5.713, 11.115, 11.436], [0.756, 5.812, 11.852], [-3.101, 9.04, 11.89], [-1.51, 5.999, 12.138], [-9.4, 9.55, 12.211], [-3.685, 11.184, 12.52], [-0.938, 8.252, 12.57], [-5.01, 6.992, 13.5], [-2.246, 3.912, 13.585], [0.923, 1.592, 13.546], [-7.386, 9.775, 13.824], [-7.038, 13.293, 14.497], [1.28, 4.59, 14.498], [-4.408, 10.337, 14.988], [-1.701, 7.39, 14.982], [-0.112, 0.301, 15.552], [-3.106, 3.058, 15.916], [-5.865, 5.978, 15.948], [-8.695, 8.925, 15.928], [-9.328, 11.342, 16.88], [-0.661, 2.566, 16.895], [-3.498, 5.431, 17.048], [-6.352, 8.358, 17.094], [2.852, 3.172, 17.927], [-0.134, 5.972, 18.184], [-2.989, 8.927, 18.226], [-5.86, 11.787, 18.195], [-1.55, 1.626, 19.201], [-4.47, 4.505, 19.295], [-7.349, 7.431, 19.355], [-10.214, 10.356, 19.199], [0.803, 1.15, 20.352], [-2.056, 3.987, 20.339], [-4.975, 6.92, 20.432], [-7.888, 9.809, 20.438], [1.337, 4.601, 21.512], [-1.522, 7.5, 21.657], [-4.38, 10.312, 21.655], [-7.291, 13.218, 21.49], [-2.963, 3.145, 22.681], [-5.82, 6.022, 22.782], [-8.8, 8.82, 22.77], [-0.151, 0.189, 22.636]]}}], "notes_on_the_results": {"notes": ["at hole barriers under 0.25 eV the Fermi level is inside r²SCAN's own valence band, whose holes may hold the barrier up", "in 1 of its 4 cells the two crystals have mixed, so the interface isn't abrupt: the barrier there is that of the mixed layer found, and not of the contact's own crystal and face, and the interface energy includes the heat of that reaction, as far as this thin cell and short search let it go", "the search could add or remove atoms at the chemical potentials given, as if from a reservoir, and the interface energy includes what that gained; had the two crystals been their only source, with pure elements left over, the same cells would give 0.75 J/m², or less if those elements reacted in turn"]}, "run_times": ["structure search with the learned potential PET-MAD, 6 runs (127 to 183 atoms): 502 to 741 s each on 16 vCPUs (AMD EPYC).", "r²SCAN relaxation in our DFT code, 4 runs (135 to 173 atoms): 114 to 617 s each on 16 vCPUs (AMD EPYC, Intel Xeon).", "r²SCAN single point in our DFT code (173 atoms): 768 s on 16 vCPUs (AMD EPYC).", "r²SCAN single point in our DFT code, 3 runs (135 to 162 atoms): 98 to 187 s each on 16 vCPUs (AMD EPYC, Intel Xeon)."]}